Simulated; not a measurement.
{"formula": "LaY3Cu2", "space_group": "P4/mmm", "property": "optical response and colour of a metal", "method": {"name": "r²SCAN", "program": "dft", "known_error": "In our tests on 21 metals, its reflectance near 633 nm missed the measured one by 4 percentage points in the median, but by 19 to 28 in copper, TiN and AuAl₂, and in an earlier test by 38 in VN."}, "notes": ["The spectrum is that of independent particles, without local fields or spin–orbit coupling. The free electrons' damping isn't calculated, but taken as 0.1 eV. The transitions between bands are smeared by 0.1 eV, and their lifetimes, which would smooth peaks and dips, are left out.", "A reflectance is a flat surface's at normal incidence, and the colour is that of its mirror reflection in daylight. They and ε are means over polarisations. The film is free-standing and has that mean ε, and the sunlight is AM1.5G. The sphere is far smaller than the wavelength, and a value for a range is a mean over photon energy.", "r²SCAN puts the filled d bands of Cu too high, so any transitions from them begin too low, in a true metal by some tenths of an eV. r²SCAN misplaces the f levels of La, so the transitions from or to them are unreliable.", "The lowest plasmon is taken as the first energy at which ε₁ rises through zero with an ε₂ under 2, or under 5 if that zero is sharp. The strongest peak of energy loss can lie far higher. Over 8 eV ε₁ often grazes zero, so the plasmon can be many eV wide, and another zero could have counted. Its energy hasn't been tested against measurement."], "structure": {"cell": {"a": 3.494, "c": 12.604}, "sites": [["La", "1a", 0, 0, 0], ["Y", "1d", 0.5, 0.5, 0.5], ["Y", "2h", 0.5, 0.5, 0.2308], ["Cu", "2g", 0, 0, 0.3606]], "relaxed_in": "r²SCAN", "starting_structure": "a calculated one from the Alexandria database"}, "values": {"unscreened_plasma_energy_of_free_electrons_eV": 3.96, "least_unscreened_plasma_energy_over_polarisations_eV": 2.7, "polarisation_of_plasmon_and_onset": "across c", "lowest_plasmon_eV": 11.74, "interband_onset_eV": null, "reflectance_percent": {"450 nm": 52, "550 nm": 60, "633 nm": 61, "650 nm": 63}, "permittivity_at_633_nm": {"ε1": -7.6, "ε2": 13}, "interband_ε2": {"0.5 eV": 59, "0.75 eV": 42, "1 eV": 44, "1.25 eV": 30, "1.5 eV": 22, "2 eV": 13, "3 eV": 6.4, "5 eV": 6.4}, "plasmonic_quality_−ε1/ε2_at_633_nm": 0.59, "colour_CIELAB": {"L*": 81, "a*": -3, "b*": 6, "C*": 7}, "sunlight_absorbed_by_an_opaque_piece_percent": 36, "daylight_through_a_10_nm_film_percent": 33, "width_of_hyperbolic_range_eV": 0.0, "absorption_of_a_small_sphere_in_water_um2_per_um3": {"400 to 700 nm": 27, "700 to 1350 nm": 5.1}, "mean_interband_ε2_from_800_to_2500_nm": 38}, "ground_state": {"method": "r²SCAN", "program": "dft", "energy_above_hull_meV_per_atom": 37, "magnetic_order": "none"}, "notes_on_the_results": {"notes": ["The free electrons' plasma energy is 3.96 eV (4.5 across c and 2.7 along c). The plasmon is given for light polarised across c, where the crystal conducts best. That polarisation's ε₁ first rises through zero at 3.33 eV, but with an ε₂ of 5.9 that is too damped to count as a plasmon. The lowest zero that is sharp, or has little loss, is the plasmon at 11.74 eV.", "Up to 8 eV, the mean ε₂ of the transitions between bands has a local peak of 9.0 at 4.0 eV. For light polarised across c, the ε₂ of the transitions between bands is already over 1 at 0.3 eV, the lowest energy that is looked at, so no onset is given. A clear window, in which it stays under 1 just above the plasmon, is looked for only where the plasmon lies under 5 eV.", "At 633 nm, by axis, ε is −5.7 + 13i across c and −11 + 13i along c. Depending on the polarisation, it reflects 57% across c and 68% along c, a contrast of 11 points.", "Between 0.5 and 5 eV, a small sphere of it in water absorbs with its most prominent peak at 3.09 eV, where its cross-section for each volume is 50 μm² per μm³ and ε is −2.3 + 5.9i for the polarisation that absorbs most. By 5 eV that cross-section has risen further, to 82. The sphere's plasmon needs ε₁ near −3.5 and a small ε₂.", "From 0.72 eV to 1.05 eV, ε₁ is negative for one polarisation and positive for another, and that is the widest of several such stretches. But to count as hyperbolic it has to be larger in size than ε₂ in both, and no such range is 0.05 eV wide. Within that stretch it comes nearest at 0.92 eV, where ε is −19 + 39i across c and 15 + 50i along c."]}, "run_times": {"this_property": ["r²SCAN single point with independent-particle optics (6 atoms, 392 k-points, 114 bands, k·p interpolation between the k-points): 49 s on 4 vCPUs (AMD EPYC)."]}}